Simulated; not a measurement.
{"step": "COOH* → COH* + O*", "face": "Rh(100)", "about": "Part of a network of reactions for the thermal atomic layer deposition of Rh on itself. The slab was cut from the crystal at rev-vdW-DF2's lattice (a = 3.811 Å), and is 7.6 Å thick, with its lowest 60% of atoms held. In rev-vdW-DF2 its surface energy is 14% above that of the lowest face that was tried, (111). In rev-vdW-DF2's tests of this slab with Cl, CO and an adatom, a finer k-mesh than the energies' moved an energy of adsorption by up to 0.01 eV (0.6%), a wider cell (where the site was the same) by 0.007 eV (0.4%), and more held layers by 0.02 eV (1.1%), where the percentages are of those energies' mean size.", "method": "Plane-wave PAW DFT in our DFT code. rev-vdW-DF2 made the structures and vibrations, from starts that learned potentials proposed, and r²SCAN+rVV10, optB88-vdW and RPBE are single points on those structures. optB88-vdW is close kin to rev-vdW-DF2, so their agreement shows little, and RPBE has no dispersion, so it binds large fragments too weakly. A star marks what is adsorbed. Each fragment is alone in its cell on a clean face, where a film that grows is crowded and rough. Energies are electronic, with no zero-point energy unless they say so. The slab is Rh80, with its lowest 48 atoms held, in a cell of 1.16 nm² by 25 Å, with a dipole correction. Its k-mesh is 2×2 shifted for structures and 3×3 for energies, which are extrapolated from a Gaussian smearing of 0.2 eV. Each energy had a search for lower electronic states. rev-vdW-DF2's also tested for a magnet, and the other methods have spin only where it found one. Wavenumbers are with the slab held still, so by the reduced mass the stretch of a bond to one of its atoms is too low, by up to about half where that atom is much the lighter. Reactants and products are each at their lowest found, and apart, from runs that aren't among those timed here. Atoms count as bonded within 1.22 times the sum of their covalent radii plus 0.1 Å, and hollows of different stacking aren't told apart.", "search": "The learned potential PET-MAD began 18 scans and 40 guesses with the bonds half made, and refined the lowest, which it also tried at 24 other places. Another learned potential climbed from 32 copies of the lowest tops. DFT tried 2 of the lowest paths, and a lower one may exist. Moves between sites and conformers are taken to be faster than the step. One calculator jumped between all these structures, which is the likely cause of any warning on its trajectory's energy.", "known_errors": ["Against 15 barriers of small molecules on Ru, Rh, Ir and NiAl, derived from measurements (three are those of functionals that match molecular beams, one of them RPBE), the mean absolute error was 0.41 eV (46% of the mean size) in rev-vdW-DF2, 0.50 (55%) in r²SCAN+rVV10, 0.35 (39%) in optB88-vdW and 0.16 (18%) in RPBE. On average rev-vdW-DF2 put the 7 from the gas 0.56 eV (77%) too low, the 5 splittings on the surface 0.29 eV (31%) too low and the 3 recombinations 0.28 eV (22%) too high. In rev-vdW-DF2, 29 differences between them of over 0.2 eV (0.87 on average) were 58% off, and 86% had the right sign. So rev-vdW-DF2 missed our pass mark (0.2 eV and 25%, with differences under 50% off and 85% right in sign). RPBE met it. Trends between faces are barely tested. No measured case had a halogen, a precursor or a large ligand, or was on Mo or a silicide.", "A random 162 steps were searched again on PET-MAD alone, about three times as hard and from another seed. In rev-vdW-DF2 its top was over 0.1 eV lower (about 14% of a typical barrier) in 24, and that much higher in 11. Only 10 of the lower ones were converged saddles that lead to the products, and those were at most 0.5 eV lower.", "As a test of the program alone, VASP made r²SCAN+rVV10 single points on the same structures for 1099 steps of smaller fragments without spin. Its barriers differed from our DFT code's by a mean 0.004 eV (0.6% of their mean size), and by at most 0.03."], "outcome": "The top is a saddle that was converged on DFT's forces, with a negative curvature along its mode. DFT relaxations from its two sides gave the structures before and after it. Those could stop at 0.05 eV/Å, so either may be a shelf and no true minimum.", "top_above_the_reactants_eV": {"rev-vdW-DF2": 1.04, "r²SCAN+rVV10": 1.13, "optB88-vdW": 1.02, "RPBE": 1.05, "range": "0.11 eV, 10% of their mean size (0.11 eV without RPBE)"}, "reaction_energy_eV": {"rev-vdW-DF2": 0.07, "r²SCAN+rVV10": 0.03, "optB88-vdW": 0.11, "RPBE": 0.16, "range": "0.13 eV, of values near zero (0.08 eV without RPBE)", "signs": "too near zero to tell"}, "rates": {"about": "By transition-state theory, at kT/h over the highest in free energy of the top and the two sides, with no tunnelling, diffusion or count of equivalent paths. Where two fragments meet, a constant is per site, and is to be multiplied by both coverages. The adsorbate's atoms vibrate harmonically on a rigid slab, with imaginary modes and those under 50 cm⁻¹ raised to that, which understates the entropy of what is loosely bound.", "°C": [200, 300, 400], "forward": {"rev-vdW-DF2_zero_point_change_to_the_top_eV": -0.07, "rev-vdW-DF2_prefactor_over_the_top_at_300_°C_per_s": "1.3e+13", "log10_rate_constant_per_s": {"rev-vdW-DF2": [2.7, 4.6, 5.9], "r²SCAN+rVV10": [1.8, 3.8, 5.3], "optB88-vdW": [2.9, 4.8, 6.1], "RPBE": [2.6, 4.5, 5.8], "range": [1.1, 1.0, 0.8], "range_without_RPBE": [1.1, 1.0, 0.8]}}, "backward": {"rev-vdW-DF2_zero_point_change_to_the_top_eV": 0.03, "rev-vdW-DF2_prefactor_over_the_top_at_300_°C_per_s": "8.4e+11", "log10_rate_constant_per_s": {"rev-vdW-DF2": [1.2, 3.0, 4.3], "r²SCAN+rVV10": [-0.1, 2.0, 3.4], "optB88-vdW": [1.9, 3.7, 4.9], "RPBE": [2.1, 3.8, 4.9], "range": [2.2, 1.8, 1.5], "range_without_RPBE": [2.0, 1.7, 1.5]}}}, "in_rev-vdW-DF2": {"apart": {"COOH*": "O to 2 Rh; C to 2 Rh", "COH*": "C to 4 Rh", "O*": "O to 4 Rh"}, "along_the_path": {"before": {"eV_against_the_top_on_the_structures_mesh": -0.95, "parting_O1–C2_Å": 1.34, "bonded": "O to 2 Rh; C to 2 Rh"}, "top": {"eV_against_the_top_on_the_structures_mesh": 0.0, "parting_O1–C2_Å": 1.97, "bonded": "O to 2 Rh; C to 2 Rh"}, "after": {"eV_against_the_top_on_the_structures_mesh": -0.49, "parting_O1–C2_Å": 3.2, "bonded": "O to 2 Rh; C to 2 Rh"}}, "at_the_top": {"bonds_to_the_slab_Å": {"O1–Rh(s)": [1.96, 1.96], "C2–Rh(s)": [1.95, 1.96]}, "own_bonds_Å": {"C2–O3": 1.31, "O3–H4": 0.98}, "bader_charge_e": -0.68, "bader_charges_e": {"O1": -0.74, "C2": 0.56, "O3": -1.09, "H4": 0.59}, "work_function_eV": {"clean": 5.37, "with_it": 5.09}, "d_band_centre_of_the_bonded_atoms_when_clean_eV": -1.7, "largest_move_of_a_slab_atom_Å": 0.12, "wavenumbers_cm-1": "462i 116 162 184 292 381 398 492 538 1117 1289 3537", "structure_Å": "O1 0.00 0.00 1.42; C2 1.97 0.03 1.45; O3 2.15 0.08 2.75; H4 1.66 -0.65 3.20; Rh(s) -0.34 -1.40 0.10; Rh(s) -0.33 1.41 0.10; Rh(s) 2.36 -1.34 0.10; Rh(s) 2.38 1.37 0.10"}}, "run_times": ["a search for a fragment's poses with the learned potential PET-MAD (84 atoms): 528 s on 16 vCPUs (AMD EPYC).", "a search for a step's saddles with the learned potential PET-MAD (84 atoms): 1,028 s on 16 vCPUs (AMD EPYC).", "rev-vdW-DF2 search for a saddle and its ends in our DFT code, with the learned potential PET-MAD choosing the steps (84 atoms): 714 s on 16 vCPUs (AMD EPYC).", "rev-vdW-DF2 relaxation of a slab in our DFT code (80 atoms): 67 s on 16 vCPUs (Intel Xeon).", "rev-vdW-DF2 single point on a slab in our DFT code, with a search for lower electronic states, 3 runs (80 to 84 atoms): 36 to 562 s each on 16 vCPUs (AMD EPYC, Intel Xeon).", "r²SCAN+rVV10 single point on a slab in our DFT code, with a search for lower electronic states, 2 runs (80 to 84 atoms): 157 to 268 s each on 16 vCPUs (AMD EPYC, Intel Xeon).", "optB88-vdW single point on a slab in our DFT code, with a search for lower electronic states, 2 runs (80 to 84 atoms): 62 to 129 s each on 16 vCPUs (AMD EPYC, Intel Xeon).", "RPBE single point on a slab in our DFT code, with a search for lower electronic states, 2 runs (80 to 84 atoms): 47 to 153 s each on 16 vCPUs (AMD EPYC, Intel Xeon).", "searches for saddles and their ends with a learned potential, and not DFT (84 atoms): 31 s on one shared H100.", "rev-vdW-DF2 force constants of an adsorbate by finite differences in our DFT code (84 atoms): 522 s on 16 vCPUs (AMD EPYC)."]}